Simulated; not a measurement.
{"formula": "Ba3BAsS7", "space_group": "Pnma", "property": "surface energy and band edges", "of": {"face": "(0 0 1)", "termination": "half a plane of S, with As at 1.23 Å beneath it as cut"}, "method": {"name": "r²SCAN+rVV10 on a slab, with HSE06 for the band edges that are marked so", "program": "dft", "known_error": "In our tests on ten faces, ionisation energies were on average 0.4 eV off in HSE06 and 0.8 in r²SCAN, and up to 1.1 and 1.7 too low (MgO), and seven faces' affinities 0.3 and 0.4 eV off on average, and up to 0.9 and 1.2; the surface energy is untested."}, "notes": ["The band edges are the crystal's own, and leave out the face's states in the gap.", "The cut leaves half of one plane on each side, and a face that ends in a whole plane can have very different values.", "The cut breaks 17.0 Ba–S (3.31 to 3.42 Å) bonds per nm², for the two new faces together.", "The slab is bare and stoichiometric. A learned potential (PET-OMat) chose its cut and starting positions, from which r²SCAN+rVV10 relaxed it, with its middle held. A reconstruction may have been missed.", "The remaining notes are on the crystal's structure and ground state.", "The gap in r²SCAN+rVV10 is typically 20 to 30% too narrow, by our tests."], "values": {"surface_energy_J_per_m2": 0.48, "ionisation_energy_eV": 5.86, "electron_affinity_eV": 4.1, "ionisation_energy_hse06_eV": 6.26, "electron_affinity_hse06_eV": 3.75, "gap_at_face_eV": 1.65, "filled_surface_states_above_valence_top_eV": 0.11, "tensile_surface_stress_averaged_over_directions_N_per_m": 0.0, "outer_atoms_move_out_from_slab_middle_A": {"S": -0.26}}, "structure": {"cell": {"a": 8.868, "b": 6.652, "c": 21.18}, "sites": [["Ba", "4c", 0.009, 0.25, 0.103], ["Ba", "4c", 0.4085, 0.25, 0.7757], ["Ba", "4c", 0.4882, 0.25, 0.0761], ["B", "4c", 0.2629, 0.25, 0.2279], ["As", "4c", 0.2352, 0.25, 0.9425], ["S", "4c", 0.0807, 0.25, 0.8638], ["S", "4c", 0.2094, 0.25, 0.3113], ["S", "4c", 0.4734, 0.25, 0.9186], ["S", "8d", 0.2103, 0.5136, 0.0007], ["S", "8d", 0.2178, 0.5178, 0.6834]], "relaxed_in": "r²SCAN+rVV10", "starting_structure": "a guess, made by putting other elements into another crystal's structure, and relaxing or resizing it with learned potentials", "slab": {"atoms": 96, "thickness_A": 42.4, "surface_cell": {"a": 6.65, "b": 8.87, "gamma": 90.0}}}, "ground_state": {"method": "r²SCAN+rVV10", "program": "dft", "energy_above_hull_meV_per_atom": 2, "magnetic_order": "none"}, "run_times": {"this_property": ["The learned potential PET-OMat, first guess at the structure, which DFT may not use (48 atoms): 21 s on 4 vCPUs (Intel Xeon).", "The learned potential PET-OMat, screening and relaxations of candidate slabs, 4 runs: from 1.9 min (at most 128 atoms, 1 face) to 11 min (at most 200 atoms, 3 faces) on 16 vCPUs, summing to 26 min.", "r²SCAN+rVV10 relaxation in a fixed cell, 6 runs (cell with vacuum): from 24 s (48 atoms, 6 k-points, 7 steps) to 3.2 min (144 atoms, 2 k-points, 6 steps) on 16 vCPUs, summing to 11 min.", "r²SCAN+rVV10 single point, 12 runs: from 6 s (48 atoms, 12 k-points) to 3.8 min (144 atoms, 10 k-points, cell with vacuum) on 16 vCPUs, summing to 12 min.", "r²SCAN+rVV10 single point with band energies, 5 runs: from 8 s (48 atoms, 8 k-points, bands at 1 k-point) to 6.7 min (144 atoms, 3 k-points, bands at 10 k-points, cell with vacuum) on 16 vCPUs, summing to 13 min.", "HSE06 single point with band energies (48 atoms, 6 k-points, bands at 2 k-points): 67 s on 32 vCPUs (Intel Xeon).", "HSE06 single point, 3 runs (cell with vacuum): from 1.7 min (48 atoms, 4 k-points) to 7.4 min (96 atoms, 2 k-points) on 16 vCPUs, summing to 16 min.", "Together these used 21 vCPU-hours.", "These runs were for 3 cuts of its faces together."]}}